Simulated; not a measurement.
{"formula": "Cs3BaCa2I9", "space_group": "P-3m1", "property": "orbital make-up of the electronic states", "method": {"name": "r²SCAN+rVV10, with Löwdin's projections of the states", "program": "our DFT code", "known_error": "In our tests on 61 crystals, our DFT code and VASP agreed within 0.05 eV on a centre and 1 point on a share nine times in ten, but another choice of orbitals often changes a share by 10 to 60% of itself, and typically moves a centre by 0.1 eV, or by 0.3 for an early metal's d and 0.7 for a metal's p."}, "notes": ["Our DFT code projects the states on free atoms' orbitals, made orthogonal by Löwdin's method, and our own script averages over energy, so counts and shares are approximate.", "A shell's centre is the mean energy of the middle 80% of its filled states, over all its element's atoms, and its marks are the means around their 10% and 90% points. Its count includes its share of the bonds, so a formally empty shell has one too.", "Energies are from the valence-band top, and states are counted down to −17 eV. A shell may have gaps between its marks, so its centre is a mean and needn't be a level. Weight in a distant band can pull a mark far out, and the centre too.", "The shares of the highest filled and the lowest empty state are means over any states that are degenerate with them. Those within 0.3 eV can differ, since a flatter band nearby can outweigh that state.", "The rest of the states lies in shells that aren't named, such as most elements' outer s, or in no orbital, as between the atoms. At the lowest empty state it is so large that the named shells are a poor description. Most metals' empty p shells aren't projected on, so their neighbours' counts and shares take in part of that weight.", "The empty d shells of Ba and Ca are projected on for the shares, and not for the counts.", "The empty d shell of Cs isn't projected on, so the other atoms' shares take in part of that weight.", "The d shells of Ba and Ca are wide enough to take in part of the neighbours' states, so their weight in the filled states can be too high.", "These states are calculated without spin–orbit coupling, which would split Ba 5p, Cs 5p and I 5p.", "The remaining notes are on the crystal's structure and ground state.", "The gap of a halide in r²SCAN+rVV10 is typically 25 to 35% too narrow, by our tests.", "With spin–orbit coupling a gap in r²SCAN+rVV10 is usually too narrow, so it needn't be nearer the real one than the gap without."], "structure": {"cell": {"a": 8.779, "c": 11.202}, "sites": [["Cs", "1a", 0, 0, 0], ["Cs", "2d", "1/3", "2/3", 0.2947], ["Ba", "1b", 0, 0, 0.5], ["Ca", "2d", "1/3", "2/3", 0.8429], ["I", "3e", 0.5, 0, 0], ["I", "6i", 0.1696, 0.8304, 0.6869]], "relaxed_in": "r²SCAN+rVV10", "starting_structure": "a calculated one from the Alexandria database"}, "values": {"filled_shells": {"Cs 5p": {"electrons_per_atom": 6.0, "centre_eV": -7.6, "lower_mark_eV": -7.7, "upper_mark_eV": -7.5}, "Ba 5p": {"electrons_per_atom": 6.0, "centre_eV": -11.99, "lower_mark_eV": -12.3, "upper_mark_eV": -10.8}, "I 5p": {"electrons_per_atom": 5.7, "centre_eV": -1.06, "lower_mark_eV": -1.9, "upper_mark_eV": -0.3}}, "shares_within_0.3_eV_of_the_valence_band_top_percent": {"I 5p": 99, "the rest": 1}, "shares_within_0.3_eV_of_the_conduction_band_bottom_percent": {"Ca 3d": 47, "Ba 5d": 32, "I 5p": 1, "the rest": 20}, "shares_of_the_highest_filled_state_percent": {"I 5p": 100}, "shares_of_the_lowest_empty_state_percent": {"Ba 5d": 22, "Ca 3d": 21, "the rest": 57}}, "ground_state": {"method": "r²SCAN+rVV10", "program": "our DFT code", "energy_above_hull_meV_per_atom": 68, "magnetic_order": "none"}, "notes_on_the_results": {"notes": ["The highest energy at which Cs 5p holds most of the states is −7.46 eV, and the next band begins 4.55 eV above that. The highest energy at which Ba 5p holds most of the states is −12.21 eV, and the next band begins 0.65 eV above that."]}, "run_times": {"this_property": ["Our DFT code, r²SCAN+rVV10 single point with density of states, 2 runs (15 atoms, 48 k-points, 320-point k-mesh for the density of states): 48 to 61 s each on 16 vCPUs (Intel Xeon).", "Of these, the runs added for the analysis of the shells (methods run: r²SCAN+rVV10) used 13 vCPU-minutes.", "Of these, the runs added for the analysis of the band edges (methods run: r²SCAN+rVV10) used 16 vCPU-minutes.", "A calculation may also rest on runs that weren't added for it."]}}